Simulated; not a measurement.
{"formula": "Ca2LaCu2GaO7", "space_group": "Ima2", "property": "electric field gradients and quadrupole couplings", "method": {"name": "r²SCAN+U (U = 3 eV on Cu)", "program": "dft", "known_error": "In our tests on 74 crystals, none a known magnet or with a U, 83 quadrupole couplings lay typically 10% from the measured ones, but small ones can be far off, and in four salts with nearly degenerate d orbitals Fe's Mössbauer splittings were mostly 1.6 to 3 times too large."}, "notes": ["The gradients are for atoms at rest. Vzz is the tensor's principal value of largest size. A coupling is the size of eQVzz/h, for the isotope's tabulated quadrupole moment Q (Stone, IAEA, INDC(NDS)-0833, 2021). A site's number counts its element's sites in the structure's order.", "The gradients are those of the magnetic state, whose order, uneven filling of the orbitals or slight distortion can give a site a gradient or an asymmetry that the structure's symmetry forbids. Where it makes a site's atoms differ, the largest is given. An NQR line leaves out the hyperfine field of that order, which would split it.", "The remaining notes are on the crystal's structure and ground state.", "In our tests on ten oxides and oxychlorides of divalent Cu, the gap in r²SCAN with a U missed measured ones by 0.4 eV on average, and was from 1.0 too narrow to 0.4 too wide.", "r²SCAN+U can choose the wrong magnetic order, or give one to a crystal that really has none."], "caution": "The crystal's structure or ground state is in some doubt; see the notes after the results.", "values": {"sites": {"Ca": {"Vzz_1e21_V_per_m2": 1.07, "asymmetry": 0.65, "isotope": "43Ca", "quadrupole_coupling_size_MHz": 1.05, "highest_NQR_line_MHz": 0.216}, "La": {"Vzz_1e21_V_per_m2": -13.2, "asymmetry": 0.16, "isotope": "139La", "quadrupole_coupling_size_MHz": 65.9, "highest_NQR_line_MHz": 14.1}, "Cu": {"Vzz_1e21_V_per_m2": -13.5, "asymmetry": 0.05, "Vzz_axis": "along a", "isotope": "63Cu", "quadrupole_coupling_size_MHz": 72.0, "highest_NQR_line_MHz": 36.0}, "Ga": {"Vzz_1e21_V_per_m2": -7.77, "asymmetry": 0.43, "isotope": "69Ga", "quadrupole_coupling_size_MHz": 32.1, "highest_NQR_line_MHz": 16.5}, "O1": {"Vzz_1e21_V_per_m2": 6.95, "asymmetry": 0.49, "isotope": "17O", "quadrupole_coupling_size_MHz": 4.3, "highest_NQR_line_MHz": 1.24}, "O2": {"Vzz_1e21_V_per_m2": 9.31, "asymmetry": 0.27, "isotope": "17O", "quadrupole_coupling_size_MHz": 5.77, "highest_NQR_line_MHz": 1.71}, "O3": {"Vzz_1e21_V_per_m2": 9.76, "asymmetry": 0.32, "isotope": "17O", "quadrupole_coupling_size_MHz": 6.04, "highest_NQR_line_MHz": 1.78}, "O4": {"Vzz_1e21_V_per_m2": 5.84, "asymmetry": 0.34, "isotope": "17O", "quadrupole_coupling_size_MHz": 3.61, "highest_NQR_line_MHz": 1.06}}}, "structure": {"cell": {"a": 22.052, "b": 5.575, "c": 5.425}, "sites": [["Ca", "8c", 0.1545, 0.0392, 0], ["La", "4a", 0, 0, 0.0233], ["Cu", "8c", 0.0831, 0.5036, 0.022], ["Ga", "4b", 0.25, 0.5724, 0.9831], ["O", "4b", 0.25, 0.6191, 0.6341], ["O", "8c", 0.0707, 0.2423, 0.268], ["O", "8c", 0.0752, 0.7423, 0.2807], ["O", "8c", 0.1798, 0.07, 0.5754]], "relaxed_in": "r²SCAN+U (U = 3 eV on Cu)", "starting_structure": "a calculated one from the Alexandria database"}, "ground_state": {"method": "r²SCAN+U", "program": "dft", "energy_above_hull_meV_per_atom": 48, "magnetic_order": "antiferromagnetic"}, "notes_on_the_results": {"notes": ["Among the atoms of Cu, Vzz lies along 4 different directions.", "By Löwdin's projections, Cu's d orbitals hold 9.31 electrons, and dxy + dx²−y² − (dxz + dyz)/2 − dz² is −0.55, with z along the axis of Vzz. These counts move charge from anions to cations, so they compare only between sites with like neighbours, and to about 0.03 electron. A positive imbalance makes Vzz more positive, but uneven p orbitals, which aren't counted, often outweigh it.", "The remaining notes are on the crystal's structure and ground state.", "Another structure of this formula, one from the Materials Project in space group P1, lies 8 meV per atom below the crystal.", "The electrons with a U may settle in several states, and this is the lowest that a search found in this cell."]}, "run_times": {"this_property": ["r²SCAN+U single point with electric field gradients (26 atoms, 147 k-points, spin-polarised): 1.9 min on 16 vCPUs (AMD EPYC).", "r²SCAN+U single point (26 atoms, 147 k-points, spin-polarised): 1.7 min on 16 vCPUs (AMD EPYC).", "Together these used 57 vCPU-minutes."]}}